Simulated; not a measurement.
{"formula": "In3CrF6", "space_group": "R-3", "property": "surface energy and band edges", "of": {"face": "(1 1 -2 0)", "termination": "In, with In at 1.20 Å, 4 F at 2.28 Å, In at 2.45 Å and F at 3.53 Å beneath it as cut"}, "method": {"name": "r²SCAN+U (U = 1 eV on Cr) on a slab, with HSE06 for the band edges that are marked so", "program": "dft", "known_error": "Magnets with a gap are untested, and on ten faces of other crystals ionisation energies were on average 0.8 eV too low in r²SCAN and 0.4 eV off in HSE06, and up to 1.7 and 1.1 too low. No slab in those tests had a U."}, "notes": ["The slab was started in the crystal's magnetic order, and no other was tried at the face.", "The moments are sizes, for each element's outermost atoms, however deep those lie. Each is within a sphere whose radius is about 0.4 of its atom's shortest bond, so a change in that bond at the face changes the value by that alone.", "The cut isn't flat, but goes round some atoms.", "With a U, the d or f electrons at a face may have several states, and no other was sought.", "The slab is bare and stoichiometric. A learned potential (PET-OMat) chose its cut and starting positions, from which r²SCAN+U relaxed it, with its middle held. A reconstruction may have been missed.", "The remaining notes are on the crystal's structure and ground state.", "In our tests on five chlorides and bromides, the gap in r²SCAN with a U was up to 1.5 eV too narrow. We have tested no fluoride, whose gap may be several eV too narrow.", "r²SCAN+U can choose the wrong magnetic order, or give one to a crystal that really has none."], "caution": "Some of these results are doubtful; see the notes after them.", "values": {"surface_energy_J_per_m2": 0.22, "ionisation_energy_eV": 4.49, "electron_affinity_eV": 2.97, "ionisation_energy_hse06_eV": 4.56, "electron_affinity_hse06_eV": 2.44, "gap_at_face_eV": 1.51, "tensile_surface_stress_averaged_over_directions_N_per_m": 0.1, "outer_atoms_move_out_from_slab_middle_A": {"In": -1.1}, "moment_within_spheres_of_topmost_atoms_μB": {"Cr": 2.4}, "their_moment_within_spheres_in_the_crystal_μB": {"Cr": 2.42}}, "structure": {"cell": {"a": 8.914, "c": 14.353}, "sites": [["In", "18f", 0.0294, 0.2395, 0.2502], ["Cr", "3a", 0, 0, 0], ["Cr", "3b", 0, 0, 0.5], ["F", "18f", 0.0898, 0.2071, 0.5738], ["F", "18f", 0.0991, 0.8951, 0.9223]], "relaxed_in": "r²SCAN+U (U = 1 eV on Cr)", "starting_structure": "a calculated one from the Alexandria database", "slab": {"atoms": 100, "thickness_A": 22.3, "surface_cell": {"a": 7.03, "b": 10.86, "gamma": 75.4}}}, "ground_state": {"method": "r²SCAN+U", "program": "dft", "energy_above_hull_meV_per_atom": 20, "magnetic_order": "ferromagnetic", "kind_of_order_is_decided_in_this_method": false}, "notes_on_the_results": {"notes": ["Relaxing moves In atoms by up to 2.2 Å, so the values are of a face that has rearranged, and may no longer end as it was cut.", "The cut breaks 5.4 In–F (2.45 Å) bonds per nm², besides 10.8 In–F (2.74 to 2.85 Å) contacts, for the two new faces together.", "Another cut of this face, which the learned potential puts about as low or lower, wasn't calculated to the end or failed a check.", "The remaining notes are on the crystal's structure and ground state.", "The magnetic order is undecided, since the lowest states are too close to rank with confidence.", "The gap depends on the order: in r²SCAN+U and on the same k-points, another state, with opposed spins and no net moment, has a gap that is 0.18 eV wider."]}, "run_times": {"this_property": ["The learned potential PET-OMat, first guess at the structure, which DFT may not use (20 atoms): 8 s on 4 vCPUs (AMD EPYC).", "The learned potential PET-OMat, screening and relaxations of candidate slabs, 4 runs: from 2.0 min (at most 96 atoms, 1 face) to 8.5 min (at most 96 atoms, 13 faces) on 16 vCPUs (AMD EPYC), summing to 19 min.", "r²SCAN+U relaxation in a fixed cell, 10 runs (spin-polarised, cell with vacuum): from 50 s (40 atoms, 6 k-points, 7 steps) to 5.5 min (120 atoms, 4 k-points, 11 steps) on 16 vCPUs, summing to 26 min.", "r²SCAN+U single point, 14 runs (spin-polarised): from 14 s (40 atoms, 4 k-points, cell with vacuum) to 3.0 min (120 atoms, 4 k-points, cell with vacuum) on 16 vCPUs, summing to 14 min.", "r²SCAN+U single point, 2 runs (20 atoms, spin-polarised): 21 s (36 k-points) and 56 s (45 k-points) on 4 vCPUs.", "r²SCAN+U single point with band energies, 4 runs (spin-polarised, cell with vacuum): from 3.1 min (100 atoms, 6 k-points, bands at 17 k-points) to 5.5 min (120 atoms, 4 k-points, bands at 14 k-points) on 16 vCPUs, summing to 18 min.", "r²SCAN+U single point with band energies (20 atoms, 3×3×3 k-mesh, bands at 1 k-point, spin-polarised): 10 s on 4 vCPUs (AMD EPYC).", "HSE06 single point with band energies (20 atoms, 3×3×3 k-mesh, bands at 4 k-points, spin-polarised): 51 s on 16 vCPUs (AMD EPYC).", "HSE06 single point, 3 runs (4 k-points, spin-polarised, cell with vacuum): from 3.0 min (60 atoms) to 18 min (80 atoms) on 16 vCPUs, summing to 25 min.", "Together these used 27 vCPU-hours.", "These runs were for 6 cuts of its faces together."]}}